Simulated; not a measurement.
{"formula": "InGaO3", "space_group": "P6_3/mmc", "property": "a calculation that gave no result", "of": {"calculation": "a search for hops in a learned potential", "settings": {"ion": "O", "by": "interstitial"}}, "method": {"name": "a search for hops in a learned potential, for the crystal as relaxed in r²SCAN", "program": "UPET 0.3.1, and the DFT code"}, "notes": ["The remaining notes are on the crystal's structure and ground state.", "The gap of an oxide of Zn, Cd, In or tetravalent Sn in r²SCAN is often half the real one."], "caution": "Some of these results are doubtful; see the notes after them.", "structure": {"cell": {"a": 3.321, "c": 12.046}, "sites": [["In", "2a", 0, 0, 0], ["Ga", "2c", "1/3", "2/3", 0.25], ["O", "2b", 0, 0, 0.25], ["O", "4f", "1/3", "2/3", 0.0875]], "relaxed_in": "r²SCAN", "starting_structure": "a measured one from the Crystallography Open Database"}, "ground_state": {"method": "r²SCAN", "program": "dft", "energy_above_hull_meV_per_atom": 0, "magnetic_order": "none"}, "notes_on_the_results": {"notes": ["No barrier is given for interstitial O, since the search in the learned potential failed to reach the saddle of a hop that may decide the barrier, and a second search, in PET-OMat, gave no sound path either. So DFT had no sound path to calculate. The search ran in the learned potential PET-MAD, in a supercell of 90 atoms that repeats every 10.0 Å, with the crystal's lattice held. The interstitial and its saddles were then relaxed again in a cell of 270 atoms (15.6 Å), whose energies are given. The potential has no notion of charge. The interstitial can rest in several forms. Form A is at (0.08, 0.54, 0.07), with 2 In at 2.09 Å and 1 O at 1.43 Å. Form B, which is 0.05 eV lower, is at (0.08, 0.16, 0.19), with 1 Ga at 1.83 Å and 1 O at 1.45 Å. Energies are counted from the interstitial's lowest form. The interstitial's lowest hops are one from form B to form B, in which 2 atoms move together, by 0.80 and 0.80 Å, with its saddle at 0.08 eV; another from form B to form B, in which 2 atoms move together, by 0.80 and 0.80 Å, at 0.09 eV; one from form B to form B, in which 2 atoms move together, by 1.95 and 1.95 Å, at 0.48 eV (0.82 in the smaller cell); one from form A to form A, in which 2 atoms move together, by 0.75 and 0.75 Å, at 0.51 eV; one from form B to form A, in which 2 atoms move together, by 3.01 and 0.75 Å, at 0.80 eV. Of 26 candidate hops, 19 were followed to a saddle. As the potential relaxes them, without DFT, the hops that it followed to a saddle cross the crystal in the ab plane at 0.48 eV, which fails a check and may be far off. That figure doesn't count as a value. Halfway along, and roughly relaxed by the potential in the smaller cell, one hop whose saddle wasn't reached lies at 0.33 eV. The search broke down there, so that is no result. Its band had its highest image at 32.34 eV when given up, which is no result either. The search was then repeated with PET-OMat as the potential. As the potential relaxes them, without DFT, the hops that it followed to a saddle cross the crystal in the ab plane at 0.17 eV, which fails a check and may be far off. That figure doesn't count as a value. Halfway along, and roughly relaxed by the potential in the smaller cell, one hop whose saddle wasn't reached lies at 0.26 eV. The search broke down there, so that is no result. Every barrier, place, length and energy here, but the perfect crystal's, comes from structures that the learned potential relaxed and DFT didn't. Fixed settings of the search for hops, unless a run says otherwise: BFGS relaxes the defect's forms to 0.015 eV/Å or for 150 steps, whichever comes first. A band starts with 5 to 9 images between its ends, and has springs of 1 eV/Å² and the improved tangent. FIRE moves it to 0.3 eV/Å or for 25 steps, and then, with its top image climbing and looser limits for the others, to 0.04 eV/Å or for 80 steps. A band that passes a resting place is split there. A top image that hasn't settled is then moved on its own, by BFGS. A hop is given up if its ends relax to other places, if over 0.12 eV/Å is left on its top image, or if an atom jumps over 2.2 Å between images. In a larger cell BFGS relaxes each form and saddle to 0.01 eV/Å or for 110 steps, with a saddle kept from moving along its band. Any band still running 120 minutes into the search is stopped, and so is any relaxation at 180 minutes. Within one search, any second potential only recalculates the energies, with no atom moved, and its figures aren't given here.", "In hindsight, the atoms don't move in step in the hop whose moves are 1.95 and 1.95 Å, though they're said to move together. At the top of its path, at least one of them has under a third of the fastest one's pace, for the length of its move."]}, "run_times": {"this_calculation": ["The learned potential PET-MAD, relaxations and nudged elastic bands for an interstitial's hops (91 atoms, at least 19 paths, minima and saddles relaxed again with 271 atoms): 1.7 h on 16 vCPUs (Intel Xeon).", "The learned potential PET-OMat, relaxations and nudged elastic bands for an interstitial's hops (91 atoms, at least 21 paths, minima and saddles relaxed again with 271 atoms): 2.1 h on 16 vCPUs (AMD EPYC).", "Together these used 61 vCPU-hours."]}}